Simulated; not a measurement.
{"formula": "Na2AuF8", "space_group": "C2/m", "property": "band gap", "method": {"name": "HSE06, without phonons or spin–orbit coupling, but for the values that name the coupling", "program": "dft", "known_error": "We have no test on such magnets, and in our tests on 44 magnetic insulators of 3d metals HSE06 missed the measured gap by 0.7 eV on average."}, "notes": ["That is with the moments along c, and is only an estimate, since a magnet's band edges may be other states in the two methods.", "Coordinates of k are in the reciprocal axes of the conventional cell.", "The remaining notes are on the crystal's structure and ground state.", "r²SCAN can choose the wrong magnetic order, or give one to a crystal that really has none."], "caution": "The crystal's structure or ground state is in some doubt; see the notes after the results.", "structure": {"cell": {"a": 9.759, "b": 7.322, "c": 4.65, "beta": 112.52}, "sites": [["Na", "4i", 0.3377, 0, 0.672], ["Au", "2a", 0, 0, 0], ["F", "4i", 0.1235, 0, 0.7681], ["F", "4i", 0.4245, 0, 0.2823], ["F", "8j", 0.1299, 0.1804, 0.2614]], "relaxed_in": "r²SCAN", "starting_structure": "a calculated one from the Alexandria database"}, "values": {"band_gap_eV": 3.47, "gap_type": "direct", "valence_top_at": "Γ", "conduction_bottom_at": "Γ", "least_direct_gap_eV": 3.47, "band_gap_with_spin_orbit_eV": 3.54, "sizes_of_the_largest_moments_within_atomic_spheres_μB": {"F": 0.48}}, "ground_state": {"method": "r²SCAN", "program": "dft", "energy_above_hull_meV_per_atom": 35, "band_gap_eV": 1.85, "band_gap_with_spin_orbit_eV": 1.91, "magnetic_order": "ferromagnetic", "kind_of_order_is_decided_in_this_method": false}, "notes_on_the_results": {"notes": ["Both edges belong to the minority spin.", "The conduction bands are as low at the zone-boundary point k = (1, 0, −0.5), to within 0.01 eV.", "The gap with spin–orbit coupling is HSE06's, plus the 0.07 eV that the coupling adds to the gap in r²SCAN on this structure.", "The remaining notes are on the crystal's structure and ground state.", "The magnetic order is undecided, since the lowest states are too close to rank with confidence."]}, "run_times": {"this_property": ["HSE06 single point with band energies (11 atoms, 45 k-points, bands at 5 k-points, spin-polarised): 26 s on 16 vCPUs (Intel Xeon)."]}}